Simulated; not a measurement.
{"formula": "AgCd2AlO4", "space_group": "I-42m", "property": "second-order optical susceptibility", "method": {"name": "r²SCAN perturbation theory to third order, for the electrons at low frequency with the ions held", "program": "The DFT code, with our own scripts for the figures over directions", "known_error": "The error of these figures isn't known, since our tests against measurement counted no such run."}, "notes": ["The response has local fields but no excitons, and keeps r²SCAN's own gap, which is about 0.3 eV on its k-mesh, though a mesh can miss the band edges.", "The remaining notes are on the crystal's structure and ground state.", "r²SCAN puts Cu's and Ag's filled d levels too high, so such a compound's gap is typically 0.8 to 1.5 eV too narrow, and can close."], "caution": "Some of these results are doubtful; see the notes after them.", "structure": {"cell": {"a": 5.116, "c": 8.756}, "sites": [["Ag", "2a", 0, 0, 0], ["Cd", "4d", 0, 0.5, 0.25], ["Al", "2b", 0, 0, 0.5], ["O", "8i", 0.2011, 0.2011, 0.3854]], "relaxed_in": "r²SCAN", "starting_structure": "a calculated one from the Alexandria database"}, "values": {"powder_d_pm_per_V": null, "largest_d_with_pump_and_harmonic_polarised_alike_pm_per_V": null}, "ground_state": {"method": "r²SCAN", "program": "dft", "energy_above_hull_meV_per_atom": 93, "magnetic_order": "none"}, "notes_on_the_results": {"notes": ["This run failed a check, so its figures are only in these notes, as calculated, and aren't given as values. In r²SCAN the gap is only 0.28 eV, under our limit of 0.3 eV, below which a response of third order may be far off. In r²SCAN the least direct gap is only 0.66 eV, under our limit of 0.7 eV, below which a response of third order depends strongly on the gap, and may not be converged.", "d = χ⁽²⁾/2 in pm/V, with x, y and z along a, b and c: d₁₄ = +72.2, and symmetry gives the rest.", "Kurtz and Perry's root mean square over orientations, as for a powder, is 61.0 pm/V. With the pump and its harmonic polarised alike, d reaches 83.4 pm/V, at θ = 55° from z and φ = 45° from x.", "The electrons' refractive index at low frequency is 2.173 for light polarised across c and 2.155 along it. Miller's ratio, the powder's d over the cube of the mean susceptibility of 3.69, is 1.210 pm/V. The run bounds its own numerical error at 0.02 pm/V in an entry of d."]}, "run_times": {"this_property": ["r²SCAN DFPT Raman tensors and χ⁽²⁾ with their ground state (8 atoms, 5×5×5 k-mesh, 11×11×11 k-mesh for the density and further k-points of its own for the field's response): 5.2 min on 16 vCPUs (AMD EPYC)."]}}